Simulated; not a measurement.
{"material": "amorphous Zr₆₁Si₂₀Ta₁₉ oxide", "family": "optical oxide films and glasses", "design": {"base": "Zr", "second": "Si", "second_percent": 20, "third": "Ta", "third_percent": 19, "fourth": null, "fourth_percent": 0}, "nominal_atomic_percent": {"O": 67.69, "Si": 6.46, "Ta": 6.14, "Zr": 19.71}, "method": "One cell of this glass, which learned potentials quenched from the melt and DFT then relaxed. One cell's values scatter about the glass's. Springs kept the hot anions from pairing. So fast a quench leaves more disorder than a real glass has, and the composition may really crystallise or unmix. VASP then calculated the cells in r²SCAN+rVV10 at one k-point, without spin. A cell counts as relaxed if no force is over 0.15 eV/Å. A learned potential proposes how the ions follow a strain or a field, and directions in which it slides are pinned. That can leave one cell's modulus a fifth too high. The moduli are Voigt's averages, an upper bound. Neighbours are counted within 1.32 times the cation's usual distance to its three nearest anions, and their means are over the cations. The mean bond length averages each kind of bond's median. The formation energy is from the elements' crystals and molecules, whose runs had their own cutoff and k-meshes, with no correction. The electrons' responses are plain r²SCAN's. The spectrum is of independent electrons on a finer mesh, with the empty bands raised by HSE06's shift. Tauc's line is fitted where α is 30,000 to 200,000 per cm, and no gap is given where it ends well below the cells' lowest transitions. The index is at 633 nm, from ε∞ in a finite field, with that spectrum's dispersion.", "check_against_measurements": {"summary": "Against measurements on dense films and bulk glasses of oxides and oxynitrides, this method's mean error, and its root-mean-square error in a change, were: density 1% low and 5% (45 cases); Young's modulus 18% low and 21% (29 cases); index 1% high and 3% (34 cases); dielectric constant κ 3% low and 37% (76 cases); Tauc gap 13% low and 23% (31 cases, and 1 with no value). Over amorphous materials of all sorts, they were 1% high and 2% for 50 bond lengths, and 1% high and 13% for 53 coordination numbers. No formation energy or thermal conductivity was compared.", "properties": {"density": {"bar": "met", "least_change_taken_as_resolved": "12%"}, "Young's modulus": {"bar": "missed, with an error in a change of 21% (23% among films), against a bar of 11% and 64% for predicting no change", "least_change_taken_as_resolved": "26%"}, "refractive index": {"bar": "missed, with an error in a change of 4.1% among films, against a bar of 3.5% and 19% for predicting no change", "least_change_taken_as_resolved": "7%"}, "dielectric constant κ": {"bar": "missed, with an error in a change of 37% (45% among films), against a bar of 15% and 90% for predicting no change", "least_change_taken_as_resolved": "57%"}, "Tauc gap": {"bar": "missed, with an error in a change of 23%, against a bar of 9% and 39% for predicting no change", "least_change_taken_as_resolved": "26%"}, "mean bond length": {"bar": "missed, with an error in a change of 2.7% among films, against a bar of 2% and 22% for predicting no change", "least_change_taken_as_resolved": "4%"}, "mean coordination number": {"bar": "missed, with an error in a change of 13% (15% among films), against a bar of 10% and 69% for predicting no change", "least_change_taken_as_resolved": "17%"}}}, "known_limit": "In the comparison with measurements, five of nine films with much La or Zr had a calculated κ of 1.6 to 1.8 times the measured one, though two of LaLuO₃ had a third too little. So a rise in κ that comes from adding either may not be real.", "atoms_in_the_cell": {"O": 67, "Si": 7, "Ta": 6, "Zr": 19}, "density_g_per_cm3": 4.917, "youngs_modulus_gpa": 89.824, "mean_coordination": 5.5, "mean_bond_length_angstrom": 1.993, "formation_energy_ev_per_atom": -3.341, "static_dielectric_constant": 13.919, "refractive_index": 1.953, "tauc_gap_ev": 5.152, "bulk_modulus_gpa": 74.169, "shear_modulus_gpa": 34.597, "electronic_dielectric_constant": 3.697, "hse06_gap_between_levels_at_gamma_ev": 4.994, "failures": [], "structure_from_the_learned_potential": {"cubic_cell_side_angstrom": 11.155, "positions_angstrom": {"O": [[2.01, 3.192, 4.732], [6.534, 2.205, 8.508], [9.812, 6.119, 7.205], [3.036, 6.279, 8.662], [5.085, 3.389, 6.299], [9.26, 10.642, 4.389], [4.18, 1.773, 10.039], [1.86, 5.55, 6.655], [3.46, 8.921, 7.675], [0.65, 5.49, 9.642], [10.637, 5.4, 4.677], [8.081, 2.582, 0.088], [6.387, 10.676, 6.133], [9.162, 4.024, 2.489], [4.659, 7.646, 10.207], [7.446, 10.517, 0.239], [10.786, 3.253, 0.455], [9.485, 6.689, 9.719], [6.675, 1.855, 4.575], [5.264, 1.221, 1.358], [10.978, 9.409, 9.994], [4.049, 9.561, 5.117], [2.612, 0.697, 5.332], [1.203, 4.094, 2.71], [1.157, 10.075, 3.604], [5.787, 10.069, 8.833], [5.997, 4.123, 10.694], [9.627, 8.53, 0.789], [6.394, 8.457, 4.903], [10.437, 1.816, 3.172], [0.354, 6.282, 1.034], [7.812, 9.357, 2.571], [1.936, 11.021, 0.793], [8.652, 7.049, 2.931], [10.195, 0.553, 0.897], [1.977, 7.992, 10.313], [2.967, 3.375, 1.304], [5.064, 9.921, 0.761], [6.691, 4.688, 3.936], [8.811, 0.876, 6.638], [4.84, 6.421, 5.635], [9.142, 3.323, 5.025], [1.99, 3.483, 10.074], [8.997, 0.259, 9.047], [2.041, 7.915, 5.421], [8.561, 8.94, 6.766], [7.987, 8.924, 9.316], [0.25, 1.911, 5.919], [7.748, 6.49, 5.571], [0.541, 0.465, 8.661], [1.078, 10.14, 6.635], [0.661, 7.902, 7.854], [2.053, 1.565, 2.807], [5.77, 10.664, 3.541], [3.231, 10.396, 9.61], [7.17, 7.585, 0.676], [9.264, 2.974, 8.974], [10.43, 8.096, 4.866], [6.309, 7.42, 7.483], [3.117, 5.656, 0.004], [2.521, 2.651, 7.242], [4.137, 0.363, 7.446], [7.823, 5.067, 8.789], [3.977, 4.042, 8.707], [7.96, 1.186, 2.415], [0.274, 3.647, 7.867], [4.112, 3.275, 3.451]], "Si": [[1.896, 2.015, 5.875], [6.275, 7.108, 5.884], [8.322, 8.077, 1.685], [3.214, 6.95, 10.161], [2.554, 3.101, 2.942], [4.247, 10.197, 8.336], [5.596, 9.926, 4.953]], "Ta": [[5.61, 3.334, 4.548], [9.39, 2.471, 1.428], [2.024, 4.395, 8.384], [7.381, 3.408, 9.629], [2.145, 9.952, 5.177], [6.558, 11.145, 1.88]], "Zr": [[9.381, 10.395, 10.726], [3.291, 7.06, 6.751], [8.643, 1.356, 4.604], [11.114, 7.414, 10.645], [6.195, 8.816, 10.606], [11.097, 3.487, 4.329], [7.694, 10.504, 7.705], [4.563, 2.234, 7.916], [0.231, 6.936, 6.1], [1.204, 4.558, 0.607], [0.699, 0.307, 2.247], [3.758, 0.241, 0.212], [1.322, 9.664, 8.649], [10.028, 4.876, 8.754], [8.679, 8.822, 4.557], [4.064, 3.685, 10.796], [10.362, 1.583, 7.865], [8.633, 5.305, 4.038], [8.269, 7.285, 8.075]]}}, "structure_relaxed_by_dft": {"cubic_cell_side_angstrom": 11.134, "positions_angstrom": {"O": [[2.032, 3.18, 4.734], [6.54, 2.122, 8.464], [9.805, 6.067, 7.188], [3.029, 6.272, 8.657], [5.092, 3.405, 6.317], [9.335, 10.66, 4.33], [4.169, 1.773, 10.004], [1.883, 5.539, 6.654], [3.421, 8.902, 7.681], [0.652, 5.489, 9.618], [10.647, 5.386, 4.692], [8.05, 2.572, 0.072], [6.429, 10.653, 6.069], [9.131, 4.044, 2.485], [4.653, 7.647, 10.191], [7.418, 10.522, 0.218], [10.739, 3.278, 0.428], [9.438, 6.678, 9.676], [6.638, 1.864, 4.564], [5.226, 1.264, 1.348], [10.968, 9.409, 9.997], [4.068, 9.494, 5.16], [2.617, 0.669, 5.33], [1.224, 4.086, 2.707], [1.197, 10.001, 3.588], [5.766, 10.05, 8.807], [5.996, 4.106, 10.637], [9.602, 8.525, 0.79], [6.414, 8.427, 4.853], [10.404, 1.847, 3.152], [0.332, 6.269, 1.022], [7.804, 9.397, 2.565], [1.87, 11.009, 0.794], [8.639, 7.087, 2.969], [10.153, 0.579, 0.9], [1.973, 7.982, 10.32], [2.947, 3.282, 1.284], [5.045, 9.944, 0.754], [6.701, 4.722, 3.975], [8.795, 0.874, 6.612], [4.853, 6.371, 5.566], [9.138, 3.32, 5.025], [1.992, 3.474, 10.064], [9.008, 0.252, 9.018], [2.06, 7.874, 5.45], [8.546, 8.935, 6.753], [7.96, 8.902, 9.278], [0.256, 1.902, 5.898], [7.767, 6.478, 5.63], [0.58, 0.474, 8.624], [1.039, 10.081, 6.609], [0.586, 7.882, 7.896], [2.019, 1.533, 2.846], [5.719, 10.644, 3.511], [3.217, 10.394, 9.605], [7.139, 7.588, 0.705], [9.243, 2.949, 8.958], [10.427, 8.079, 4.879], [6.245, 7.429, 7.444], [3.119, 5.641, 0.021], [2.517, 2.636, 7.241], [4.131, 0.353, 7.414], [7.8, 5.032, 8.712], [3.969, 4.044, 8.696], [7.922, 1.216, 2.404], [0.266, 3.635, 7.846], [4.112, 3.288, 3.439]], "Si": [[1.903, 1.994, 5.868], [6.273, 7.087, 5.845], [8.299, 8.089, 1.704], [3.209, 6.943, 10.159], [2.559, 3.065, 2.935], [4.223, 10.181, 8.327], [5.599, 9.892, 4.922]], "Ta": [[5.6, 3.365, 4.558], [9.358, 2.477, 1.42], [2.018, 4.391, 8.369], [7.364, 3.368, 9.57], [2.15, 9.899, 5.18], [6.519, 0.011, 1.857]], "Zr": [[9.37, 10.382, 10.71], [3.356, 7.034, 6.744], [8.616, 1.367, 4.6], [11.086, 7.4, 10.606], [6.19, 8.816, 10.589], [11.104, 3.482, 4.324], [7.668, 10.494, 7.704], [4.549, 2.222, 7.914], [0.249, 6.913, 6.116], [1.193, 4.547, 0.612], [0.655, 0.279, 2.276], [3.705, 0.276, 0.23], [1.314, 9.653, 8.637], [10.001, 4.854, 8.76], [8.699, 8.853, 4.566], [4.066, 3.689, 10.784], [10.353, 1.577, 7.837], [8.645, 5.307, 4.044], [8.239, 7.237, 8.023]]}}, "run_times": ["melt and quench on the learned potential PET-MAD-S 1.6 (with VASP's single points, to correct its pressure), 6 runs (96 to 102 atoms): 4,011 to 5,627 s each on 4 vCPUs (AMD EPYC, Intel Xeon).", "r²SCAN+rVV10 relaxation in VASP, 6 runs (96 to 102 atoms): 279 to 871 s each on 16 vCPUs (AMD EPYC, Intel Xeon).", "r²SCAN response to a field in VASP, 4 runs (99 to 102 atoms): 972 to 2,328 s each on 16 vCPUs (AMD EPYC, Intel Xeon).", "r²SCAN+rVV10 force constants in VASP, 4 runs (99 to 102 atoms): 443 to 729 s each on 16 vCPUs (AMD EPYC, Intel Xeon).", "r²SCAN+rVV10 elastic constants in VASP, 6 runs (96 to 102 atoms): 641 to 1,389 s each on 16 vCPUs (AMD EPYC, Intel Xeon).", "HSE06 levels in VASP, 4 runs (99 to 102 atoms): 167 to 267 s each on 16 vCPUs (AMD EPYC, Intel Xeon).", "r²SCAN optical spectrum in VASP, 4 runs (99 to 102 atoms): 352 to 960 s each on 16 vCPUs (AMD EPYC, Intel Xeon).", "r²SCAN response to a field in VASP (again, by damped steps, as the Born charges had missed their sum rule) (99 atoms): 1,782 s on 16 vCPUs (Intel Xeon)."]}